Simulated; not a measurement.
{"series": "Si2H6* + I* → SiH3SiH2* + HI* on tetragonal MoSi₂(112)", "what_changes": "the layer that covers the face", "about": "These values are gathered from the members' own records, and the series may have further members that aren't given here. A pair of members is compared in the methods that have both. The methods disagree on it if two put it in opposite orders, each by more than any stated margin, and it's otherwise too close to tell if one is within that margin. Signs are counted likewise. A percentage is null where the mean size is within the margin. Agreement between methods doesn't show that they're right.", "quantities": [{"quantity": "the top above the reactants, in eV", "methods_and_checks": ["Plane-wave PAW DFT. rev-vdW-DF2 made the structures and vibrations, from starts that learned potentials proposed, and r²SCAN+rVV10, optB88-vdW and RPBE are single points on those structures. optB88-vdW is close kin to rev-vdW-DF2, so their agreement shows little. RPBE has no dispersion, so it binds large fragments too weakly, to the slab and to each other. A star marks what is adsorbed. Energies are electronic, with no zero-point energy unless they say so. PET-MAD ran with D3 dispersion. A covered cell keeps its whole layer, and no barrier to getting through that is counted. Against 15 barriers of small molecules on Ru, Rh, Ir and NiAl, derived from measurements (three are those of functionals that match molecular beams, one of them RPBE), the mean absolute error was 0.41 eV (46% of the mean size) in rev-vdW-DF2, 0.50 (55%) in r²SCAN+rVV10, 0.35 (39%) in optB88-vdW and 0.16 (18%) in RPBE. On average rev-vdW-DF2 put the 7 from the gas 0.56 eV (77%) too low, the 5 splittings on the surface 0.29 eV (31%) too low and the 3 recombinations 0.28 eV (22%) too high. In rev-vdW-DF2, 29 differences between them of over 0.2 eV (0.87 on average) were 58% off, and 86% had the right sign. So rev-vdW-DF2 missed our pass mark (0.2 eV and 25%, with differences under 50% off and 85% right in sign). RPBE met it. Trends between faces are barely tested. No measured case had a halogen, a precursor or a large ligand, or was on Mo or a silicide. That check is of clean faces. Among spectators only two values were checked, water's binding among O on Ru and CO's barrier to burning among O on Rh (with 0.44 of a layer, against the measured 0.5), and the mean absolute error was 0.18 eV (20% of the mean size) in rev-vdW-DF2, 0.33 (37%) in r²SCAN+rVV10, 0.18 (21%) in optB88-vdW and 0.27 (30%) in RPBE. These are too few for a pass."], "members": [{"member": "none", "rev-vdW-DF2": 1.07, "r²SCAN+rVV10": 1.12, "optB88-vdW": 1.16, "RPBE": 1.35}, {"member": "I*, 7 in the cell, or 5.6 a nm²", "note": "Its own record lists doubts. ", "rev-vdW-DF2": 1.32, "r²SCAN+rVV10": 1.37, "optB88-vdW": 1.52, "RPBE": 2.01}], "agreement": {"margin": 0.05, "all methods but RPBE": {"on_each_member's_sign": {"agree": 2, "disagree": 0}, "on_each_pair's_order": {"agree": 1, "disagree": 0}}, "all methods": {"on_each_member's_sign": {"agree": 2, "disagree": 0}, "on_each_pair's_order": {"agree": 1, "disagree": 0}}, "r²SCAN+rVV10 against rev-vdW-DF2": {"on_each_member's_sign": {"agree": 2, "disagree": 0}, "on_each_pair's_order": {"agree": 1, "disagree": 0}, "mean_difference": 0.05, "mean_absolute_difference_as_percent_of_the_mean_size": 4.2, "mean_absolute_difference_in_changes_between_members_as_percent_of_their_mean_size": 0.0}, "optB88-vdW against rev-vdW-DF2": {"on_each_member's_sign": {"agree": 2, "disagree": 0}, "on_each_pair's_order": {"agree": 1, "disagree": 0}, "mean_difference": 0.145, "mean_absolute_difference_as_percent_of_the_mean_size": 12.1, "mean_absolute_difference_in_changes_between_members_as_percent_of_their_mean_size": 44.0}, "RPBE against rev-vdW-DF2": {"on_each_member's_sign": {"agree": 2, "disagree": 0}, "on_each_pair's_order": {"agree": 1, "disagree": 0}, "mean_difference": 0.485, "mean_absolute_difference_as_percent_of_the_mean_size": 40.6, "mean_absolute_difference_in_changes_between_members_as_percent_of_their_mean_size": 164.0}}}]}